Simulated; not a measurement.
{"formula": "Ba2Pd3ZnGe4", "space_group": "P-4m2", "property": "Bader charges", "method": {"name": "r²SCAN, with Bader's analysis of the density", "program": "our DFT code", "known_error": "In our tests on over 100 crystals, our DFT code's and VASP's mean charges of an element differed by 0.01 e in the median, and by about 0.3 e at most, in perchlorates, where our DFT code's match a calculation with all the electrons."}, "notes": ["Sites are numbered by element in the order of the structure's list, and are given only where an element's atoms differ by 0.05 e or more.", "A Bader charge is not an oxidation state: in a salt it's usually smaller, and in an alloy it also counts how the atoms share the space.", "Our own script averages the atoms' charges, and gives any maximum of the density on a bond between two like atoms of a non-metal or metalloid to those atoms.", "Electrons between the atoms, as in an electride, count as an atom's unless the density has a maximum there."], "structure": {"cell": {"a": 4.499, "c": 10.459}, "sites": [["Ba", "2g", 0, 0.5, 0.2507], ["Pd", "1a", 0, 0, 0], ["Pd", "2g", 0, 0.5, 0.6198], ["Zn", "1b", 0.5, 0.5, 0], ["Ge", "1c", 0.5, 0.5, 0.5], ["Ge", "1d", 0, 0, 0.5], ["Ge", "2g", 0, 0.5, 0.8739]], "relaxed_in": "r²SCAN", "starting_structure": "a calculated one from the Alexandria database"}, "values": {"mean_charges_e": {"Ba": 1.26, "Pd": -0.66, "Zn": 0.13, "Ge": -0.17}, "charges_of_unlike_sites_e": {"Pd1": -0.57, "Pd2": -0.7, "Ge1": 0.04, "Ge2": 0.02, "Ge3": -0.37}, "mean_basin_volumes_Å3": {"Ba": 24.6, "Pd": 21.6, "Zn": 16.4, "Ge": 20.3}}, "ground_state": {"method": "r²SCAN", "program": "our DFT code", "energy_above_hull_meV_per_atom": 61, "magnetic_order": "none"}, "run_times": {"this_property": ["Our DFT code, r²SCAN single point with Bader charges (10 atoms, 432 k-points): 67 s on 4 vCPUs (Intel Xeon)."]}}